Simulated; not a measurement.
{"series": "Ions by the loss of X from B(tBu)X2, in the gas", "what_changes": "the ligand X", "about": "These values are gathered from the members' own records, and the series may have further members that aren't given here. A pair of members is compared in the methods that have both. The methods disagree on it if two put it in opposite orders, each by more than any stated margin, and it's otherwise too close to tell if one is within that margin. Signs are counted likewise. A percentage is null where the mean size is within the margin. Agreement between methods doesn't show that they're right.", "quantities": [{"quantity": "the threshold at 0 K of dissociative attachment, with the electron on what is lost, in eV", "methods_and_checks": ["A threshold is the least energy that an electron has to bring for the parts at rest, with no barrier or resonance calculated, and a negative one means that the step gives out energy. Single points in PySCF, in a triple-zeta basis with diffuse functions (quadruple zeta for CCSD(T)), on ωB97X-D3(BJ) structures, with a shared spin–orbit shift and, unless the value is vertical, zero-point energy. A member may never have been made. Each ion has the lowest form that any start reached. Other isomers weren't searched for, and may lie lower. Thresholds of attachment aren't checked against measurements."], "members": [{"member": "e⁻ + BH2(tBu) → BH(tBu) + H⁻ (X = H)", "ωB97M-V": 3.74, "PBE0-D3(BJ)": 3.69, "r²SCAN-D4": 3.57, "B2GP-PLYP-D3(BJ)": 3.87, "CCSD(T)": 3.73}, {"member": "e⁻ + BMe2(tBu) → BMe(tBu) + CH3⁻ (X = Me)", "ωB97M-V": 4.43, "PBE0-D3(BJ)": 4.35, "r²SCAN-D4": 4.19, "B2GP-PLYP-D3(BJ)": 4.36, "CCSD(T)": 4.33}, {"member": "e⁻ + B(tBu)Cl2 → B(tBu)Cl + Cl⁻ (X = Cl)", "ωB97M-V": 1.72, "PBE0-D3(BJ)": 1.62, "r²SCAN-D4": 1.51, "B2GP-PLYP-D3(BJ)": 1.64, "CCSD(T)": 1.67}], "agreement": {"margin": 0.05, "all methods": {"on_each_member's_sign": {"agree": 3, "disagree": 0}, "on_each_pair's_order": {"agree": 3, "disagree": 0}}, "PBE0-D3(BJ) against ωB97M-V": {"on_each_member's_sign": {"agree": 3, "disagree": 0}, "on_each_pair's_order": {"agree": 3, "disagree": 0}, "mean_difference": -0.0767, "mean_absolute_difference_as_percent_of_the_mean_size": 2.3, "mean_absolute_difference_in_changes_between_members_as_percent_of_their_mean_size": 1.8}, "r²SCAN-D4 against ωB97M-V": {"on_each_member's_sign": {"agree": 3, "disagree": 0}, "on_each_pair's_order": {"agree": 3, "disagree": 0}, "mean_difference": -0.207, "mean_absolute_difference_as_percent_of_the_mean_size": 6.3, "mean_absolute_difference_in_changes_between_members_as_percent_of_their_mean_size": 2.6}, "B2GP-PLYP-D3(BJ) against ωB97M-V": {"on_each_member's_sign": {"agree": 3, "disagree": 0}, "on_each_pair's_order": {"agree": 3, "disagree": 0}, "mean_difference": -0.00667, "mean_absolute_difference_as_percent_of_the_mean_size": 2.8, "mean_absolute_difference_in_changes_between_members_as_percent_of_their_mean_size": 7.7}, "CCSD(T) against ωB97M-V": {"on_each_member's_sign": {"agree": 3, "disagree": 0}, "on_each_pair's_order": {"agree": 3, "disagree": 0}, "mean_difference": -0.0533, "mean_absolute_difference_as_percent_of_the_mean_size": 1.6, "mean_absolute_difference_in_changes_between_members_as_percent_of_their_mean_size": 3.3}}}, {"quantity": "the threshold at 0 K of dissociative ionisation, in eV", "methods_and_checks": ["A threshold is the least energy that an electron has to bring for the parts at rest, with no barrier or resonance calculated, and a negative one means that the step gives out energy. Single points in PySCF, in a triple-zeta basis with diffuse functions (quadruple zeta for CCSD(T)), on ωB97X-D3(BJ) structures, with a shared spin–orbit shift and, unless the value is vertical, zero-point energy. A member may never have been made. Each ion has the lowest form that any start reached. Other isomers weren't searched for, and may lie lower. The check that follows covers only the members that are marked as within it. On 16 measured thresholds of dissociative ionisation (of halomethanes, three hydrides and three carbonyls), ωB97M-V is off by a mean of 0.25 eV (2.1%), which passes the limit of 3% that was set beforehand, as do its trends."], "members": [{"member": "e⁻ + BH2(tBu) → BH(tBu)⁺ (rearranged) + H + 2 e⁻ (X = H)", "note": "BH(tBu)⁺ has 1 stretched or broken C–C bond (2.72 Å) and 1 new B–C contact at a bonding distance (1.55 Å). So this value isn't comparable with an intact ion's."}, {"member": "e⁻ + BMe2(tBu) → BMe(tBu)⁺ + CH3 + 2 e⁻ (X = Me)", "ωB97M-V": 10.13, "PBE0-D3(BJ)": 10.07, "r²SCAN-D4": 9.91, "B2GP-PLYP-D3(BJ)": 10.04, "CCSD(T)": 10.23}, {"member": "e⁻ + B(tBu)Cl2 → B(tBu)Cl⁺ + Cl + 2 e⁻ (X = Cl)", "ωB97M-V": 11.57, "PBE0-D3(BJ)": 11.58, "r²SCAN-D4": 11.57, "B2GP-PLYP-D3(BJ)": 11.49, "CCSD(T)": 11.62}]}, {"quantity": "the threshold at 0 K of dissociative attachment, with the electron on what remains, in eV", "methods_and_checks": ["A threshold is the least energy that an electron has to bring for the parts at rest, with no barrier or resonance calculated, and a negative one means that the step gives out energy. Single points in PySCF, in a triple-zeta basis with diffuse functions (quadruple zeta for CCSD(T)), on ωB97X-D3(BJ) structures, with a shared spin–orbit shift and, unless the value is vertical, zero-point energy. A member may never have been made. Each ion has the lowest form that any start reached. Other isomers weren't searched for, and may lie lower. Thresholds of attachment aren't checked against measurements."], "members": [{"member": "e⁻ + BH2(tBu) → BH(tBu)⁻ + H (X = H)", "note": "The methods disagree on the spin of BH(tBu)⁻: the triplet is lower in PBE0-D3(BJ) and r²SCAN-D4, by up to 0.21 eV. The relaxed BH(tBu)⁻ is taken as the singlet in every method.", "ωB97M-V": 4.21, "PBE0-D3(BJ)": 4.2, "r²SCAN-D4": 4.19, "B2GP-PLYP-D3(BJ)": 4.27, "CCSD(T)": 4.13}, {"member": "e⁻ + BMe2(tBu) → BMe(tBu)⁻ + CH3 (X = Me)", "ωB97M-V": 4.35, "PBE0-D3(BJ)": 4.34, "r²SCAN-D4": 4.14, "B2GP-PLYP-D3(BJ)": 4.31, "CCSD(T)": 4.17}, {"member": "e⁻ + B(tBu)Cl2 → B(tBu)Cl⁻ + Cl (X = Cl)", "ωB97M-V": 4.53, "PBE0-D3(BJ)": 4.63, "r²SCAN-D4": 4.61, "B2GP-PLYP-D3(BJ)": 4.56, "CCSD(T)": 4.38}], "agreement": {"margin": 0.05, "all methods": {"on_each_member's_sign": {"agree": 3, "disagree": 0}, "on_each_pair's_order": {"agree": 2, "disagree": 0, "too_close_to_tell": 1}}, "PBE0-D3(BJ) against ωB97M-V": {"on_each_member's_sign": {"agree": 3, "disagree": 0}, "on_each_pair's_order": {"agree": 3, "disagree": 0}, "mean_difference": 0.0267, "mean_absolute_difference_as_percent_of_the_mean_size": 0.9, "mean_absolute_difference_in_changes_between_members_as_percent_of_their_mean_size": 34.4}, "r²SCAN-D4 against ωB97M-V": {"on_each_member's_sign": {"agree": 3, "disagree": 0}, "on_each_pair's_order": {"agree": 2, "disagree": 0, "too_close_to_tell": 1}, "mean_difference": -0.05, "mean_absolute_difference_as_percent_of_the_mean_size": 2.4, "mean_absolute_difference_in_changes_between_members_as_percent_of_their_mean_size": 90.6}, "B2GP-PLYP-D3(BJ) against ωB97M-V": {"on_each_member's_sign": {"agree": 3, "disagree": 0}, "on_each_pair's_order": {"agree": 2, "disagree": 0, "too_close_to_tell": 1}, "mean_difference": 0.0167, "mean_absolute_difference_as_percent_of_the_mean_size": 1.0, "mean_absolute_difference_in_changes_between_members_as_percent_of_their_mean_size": 31.2}, "CCSD(T) against ωB97M-V": {"on_each_member's_sign": {"agree": 3, "disagree": 0}, "on_each_pair's_order": {"agree": 2, "disagree": 0, "too_close_to_tell": 1}, "mean_difference": -0.137, "mean_absolute_difference_as_percent_of_the_mean_size": 3.1, "mean_absolute_difference_in_changes_between_members_as_percent_of_their_mean_size": 31.2}}}]}